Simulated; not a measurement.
{"formula": "TbVO4", "space_group": "I4_1/amd", "property": "the elastic constants, and the bulk, shear and Young's moduli", "method": {"name": "small strains, starting from the crystal as relaxed in AM05", "program": "VASP 6.6.1", "run_in": "AM05", "as_run": ["VASP strained the relaxed crystal, in AM05."], "in_general": "The cell is strained slightly along each independent direction, its atoms are relaxed, and the elastic constants are read from the stresses, in the ground state's own method and magnetic order. The moduli are Hill's means for a dense polycrystal at 0 K. They say how a perfect crystal gives at first, and nothing of when it yields or breaks. Our DFT code, VASP or ABINIT gives the forces and stresses, and our own scripts fit the constants to them. Outside our DFT code they also relax the atoms, and they correct VASP's stress for its cutoff.", "caveats": ["Our PAW files hold the 4f electrons of Tb in the core, as those of a trivalent ion, so its 4f moments and levels are left out unless a method treats that shell by name."]}, "notes": ["VASP strained the relaxed crystal, in AM05."], "caution": "Some of these results are doubtful; see the notes after them.", "structure": {"origin_choice": 2, "cell": {"a": 7.157, "c": 6.252}, "sites": [["Tb", "4a", 0, 0.75, 0.125], ["V", "4b", 0, 0.25, 0.375], ["O", "16h", 0, 0.0667, 0.2005]], "relaxed_in": "AM05", "starting_structure": "a measured one from the Crystallography Open Database"}, "values": {"bulk_modulus_in_GPa": 134, "shear_modulus_in_GPa": 51, "Young's_modulus_in_GPa": 135}, "notes_on_the_results": {"notes": ["Elastic constants in GPa (atoms relaxed under strains of about 1%, x along a and y in the plane of a and b): C₁₁ = 241, C₁₂ = 46.0, C₁₃ = 84.6, C₃₃ = 317, C₄₄ = 45.4, C₆₆ = 17.6.", "A polycrystal, by Hill's mean: bulk modulus 134 GPa, shear modulus 50.8 GPa, Young's modulus 135 GPa, Poisson's ratio 0.33. The crystal is so anisotropic that the mean is only a rough guide, since Reuss's and Voigt's bounds put the shear modulus between 41.0 and 60.5 GPa."]}, "run_times": {"this_calculation": ["The learned potential PET-OMat, finite-difference Hessian to precondition DFT's relaxation, 4 runs (12 atoms): 17 to 18 s each on 4 vCPUs (AMD EPYC), summing to 69 s.", "VASP, AM05 relaxation in a fixed cell for the elastic constants, 4 runs (12 atoms, 5×5×5 k-mesh): from 1.8 min (3 steps) to 4.5 min (4 steps) on 16 vCPUs, summing to 11 min.", "Together these used 3.1 vCPU-hours."]}}